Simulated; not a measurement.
{"formula": "YRh2Si", "space_group": "P6_3/mmc", "property": "plasma frequency and Fermi velocity", "method": {"name": "r²SCAN", "program": "The DFT code and BoltzTraP2 26.3.1", "known_error": "In our tests on 28 metals, its plasma frequencies missed the measured ones by 13% in the median and were mostly too high, most of all in the magnets Fe and FeSn, at 1.7 and 2.6 times the measured."}, "notes": ["BoltzTraP2 interpolated the bands from 5161 irreducible k-points. The sums over the Fermi surface are at 300 K, without spin–orbit coupling. The plasma frequency is Drude's, unscreened. All electrons are taken to have one mean free path λ, which isn't calculated. Correlations that make electrons heavier are left out.", "The remaining notes are on the crystal's structure and ground state.", "A real form can lie above another if it is made at high pressure or temperature. DFT can also misrank two forms, as r²SCAN puts rutile above anatase, and hcp Co above bcc."], "values": {"plasma_frequency_eV": 3.11, "rms_fermi_velocity_1e5_m_per_s": 4.61, "resistivity_times_mean_free_path_1e-16_ohm_m2": 25.9, "lowest_plasma_frequency_eV": 1.74, "highest_plasma_frequency_eV": 4.8, "resistivity_times_mean_free_path_along_best_axis_1e-16_ohm_m2": 12.2, "resistivity_times_mean_free_path_along_worst_axis_1e-16_ohm_m2": 59.4}, "structure": {"cell": {"a": 5.516, "c": 15.04}, "sites": [["Y", "2c", "1/3", "2/3", 0.25], ["Y", "4f", "1/3", "2/3", 0.0365], ["Rh", "12k", 0.1662, 0.3324, 0.6315], ["Si", "2a", 0, 0, 0], ["Si", "2b", 0, 0, 0.25], ["Si", "2d", "1/3", "2/3", 0.75]], "relaxed_in": "r²SCAN", "starting_structure": "a calculated one from the Materials Project"}, "ground_state": {"method": "r²SCAN", "program": "dft", "energy_above_hull_meV_per_atom": 21, "magnetic_order": "none"}, "notes_on_the_results": {"notes": ["The plasma frequency is 1.74 eV in the ab plane and 4.80 along c, with a root mean square of 3.11.", "The resistivity times λ is 59.4 × 10⁻¹⁶ Ω m² in the ab plane and 12.2 along c, with a harmonic mean of 25.9.", "The remaining notes are on the crystal's structure and ground state.", "The crystal lies 21 meV per atom above another structure of this formula, one built by analogy with a form of CeRh₂Si, in space group Cmcm."]}, "run_times": {"this_property": ["r²SCAN single point with band energies, 25 runs (24 atoms, 147 k-points): from 12 s (bands at 24 k-points) to 79 s (bands at 574 k-points) on 16 vCPUs (AMD EPYC), summing to 22 min.", "BoltzTraP2, band interpolation and Boltzmann transport, 6 runs (24 atoms, 12 bands): from 3 s (24 irreducible k-points) to 33 s (1,872 irreducible k-points) on 4 vCPUs (Intel Xeon), summing to 59 s.", "BoltzTraP2, band interpolation and Boltzmann transport (24 atoms, 12 bands, 5,161 irreducible k-points): 3.0 min on 32 vCPUs (AMD EPYC).", "Together these used 7.5 vCPU-hours."]}}